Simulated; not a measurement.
{"formula": "Cs2TeOF4", "space_group": "Cmcm", "property": "effective masses", "method": {"name": "r²SCAN without spin–orbit coupling or phonons, as the bare bands' conductivity masses, averaged over each edge's carriers at 300 K", "program": "The DFT code and BoltzTraP2 26.3.1", "known_error": "We have no test on bands as narrow as its holes', whose masses depend strongly on the functional, and whose real carriers often hop as small polarons, while in our tests the electrons' masses of 12 semiconductors were 8% off HSE06's."}, "notes": ["A carrier's mass is the harmonic mean over directions.", "The distance to the next band is the least at one k-point, among the states within 0.1 eV of the edge.", "Spin–orbit coupling on its heavy atoms can change the masses markedly.", "Values are capped at 50 mₑ. A heavier mass is only rough, and the interpolation's noise can make it far too light.", "Coordinates of k are in the reciprocal axes of the conventional cell.", "The remaining notes are on the crystal's structure and ground state.", "The gap of a halide in r²SCAN is typically 25 to 35% too narrow, by our tests."], "caution": "Some of these results are doubtful; see the notes after them.", "structure": {"cell": {"a": 6.692, "b": 14.465, "c": 7.241}, "sites": [["Cs", "4c", 0, 0.0597, 0.25], ["Cs", "4c", 0, 0.741, 0.25], ["Te", "4c", 0, 0.3927, 0.25], ["O", "4c", 0, 0.2684, 0.25], ["F", "16h", 0.2242, 0.3901, 0.0507]], "relaxed_in": "r²SCAN", "starting_structure": "a measured one from the Crystallography Open Database"}, "values": {"electron_mass_mₑ": 2.7, "electron_masses_by_direction_mₑ": {"along a": 2.4, "along c": 2.6, "along b": 3.1}, "electron_density_of_states_mass_mₑ": 4.6, "effective_density_of_conduction_states_at_300_K_per_cm3": 2.4e+20, "conduction_bottom_at": "near k = (0, 0.98, 0.26)", "distance_to_the_next_conduction_band_eV": 0.04, "hole_mass_mₑ": 16, "hole_masses_by_direction_mₑ": {"along a": 7.3, "along c": 23, "along b": "over 50"}, "hole_density_of_states_mass_mₑ": 20, "effective_density_of_valence_states_at_300_K_per_cm3": 2.2e+21, "valence_top_at": "Γ", "distance_to_the_next_valence_band_eV": 0.0}, "ground_state": {"method": "r²SCAN", "program": "dft", "energy_above_hull_meV_per_atom": 0, "magnetic_order": "none"}, "notes_on_the_results": {"notes": ["Holes, whose edge lies at Γ: 7.30 mₑ along a, 23.2 along c and 170 along b, with a harmonic mean of 16.1. Their density-of-states mass, with all bands and valleys, is 19.5 mₑ. At the edge's own wavevector, the next band lies 0.04 eV lower. Among the states within 0.1 eV of the edge, that vertical distance falls to zero.", "HSE06 puts the valence top at zone-boundary point k = (0.5, 0.5, 0), so the holes' masses may differ from these.", "With spin–orbit coupling the valence top is at a point near k = (0, 0.33, 0), so the holes' masses may differ from these."]}, "run_times": {"this_property": ["r²SCAN single point with band energies, 6 runs (16 atoms, 36 k-points): from 7 s (bands at 36 k-points) to 29 s (bands at 203 k-points) on 16 vCPUs, summing to 1.9 min.", "r²SCAN single point with band energies (16 atoms, 36 k-points, bands at 1 k-point): 9 s on 4 vCPUs (AMD EPYC).", "BoltzTraP2, band interpolation and Boltzmann transport (16 atoms, 9 bands, 591 irreducible k-points): 15 s on 4 vCPUs (Intel Xeon).", "Together these used 32 vCPU-minutes."]}}